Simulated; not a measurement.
{"formula": "ScOI", "space_group": "C2/m", "property": "band gap under pressure", "method": {"name": "r²SCAN+rVV10, from cells of slightly less and more volume with the shape and atoms relaxed, at 0 K", "program": "dft", "known_error": "In our tests of r²SCAN on nine mostly stiff crystals without moments, the gap's dE/d ln V was on average 1.0 eV from the measured one and its dE/dP 7 meV per GPa, though a soft crystal's error per GPa can be many times that."}, "notes": ["Its molecules, chains or layers are only weakly bound to one another, so the modulus, and any slope per GPa, is rough.", "The slopes leave out spin–orbit coupling, which can change them.", "The remaining notes are on the crystal's structure and ground state.", "The gap in r²SCAN+rVV10 is typically 20 to 30% too narrow, by our tests.", "With spin–orbit coupling a gap in r²SCAN+rVV10 is usually too narrow, so it needn't be nearer the real one than the gap without."], "caution": "Some of these results are doubtful; see the notes after them.", "values": {"gap_slope_with_pressure_meV_per_GPa": 3.7, "gap_slope_with_log_volume_eV": -0.11, "least_direct_gap_slope_with_log_volume_eV": -1.42, "hydrostatic_bulk_modulus_GPa": 29.0}, "structure": {"cell": {"a": 19.325, "b": 3.853, "c": 7.195, "beta": 93.51}, "sites": [["Sc", "4i", 0.1998, 0, 0.1174], ["Sc", "4i", 0.2012, 0, 0.616], ["O", "4i", 0.2553, 0, 0.372], ["O", "4i", 0.2555, 0, 0.8799], ["I", "4i", 0.0834, 0, 0.8436], ["I", "4i", 0.3978, 0, 0.6489]], "relaxed_in": "r²SCAN+rVV10", "starting_structure": "a calculated one from the Materials Project"}, "ground_state": {"method": "r²SCAN+rVV10", "program": "dft", "energy_above_hull_meV_per_atom": 0, "band_gap_eV": 2.31, "band_gap_with_spin_orbit_eV": 2.17, "magnetic_order": "none"}, "notes_on_the_results": {"notes": ["With 2% less and more volume (steps of 0.02 in ln V), and the shape and atoms relaxed, the pressure changes by +0.67 and −0.49 GPa, which is a bulk modulus of 29.0 GPa. Each 1% of volume changes a by 0.74%, b by 0.14% and c by 0.12%, and the angles too.", "The r²SCAN+rVV10 gap changes by +4 meV when squeezed and by −1 meV when stretched, so dE/d ln V is −0.11 eV and dE/dP is 3.7 meV per GPa. The two sides differ, so that slope is rough.", "The least direct gap changes by +31 meV when squeezed and by −26 meV when stretched, so its dE/d ln V is −1.42 eV and its dE/dP is 49.1 meV per GPa.", "A slope of under 1 eV in the volume is within the method's error, so even its sign is unsure.", "The remaining notes are on the crystal's structure and ground state.", "Learned potentials relaxed some other structures of this formula and put them higher, and DFT didn't calculate them, so one may still be lower."]}, "run_times": {"this_property": ["r²SCAN+rVV10 relaxation in a fixed cell, 9 runs (12 atoms, 144 k-points): from 12 s (1 step) to 31 s (5 steps) on 16 vCPUs (AMD EPYC), summing to 3.1 min.", "r²SCAN+rVV10 single point with band energies, 3 runs (12 atoms, 36 k-points): from 8 s (bands at 46 k-points) to 9 s (bands at 45 k-points) on 16 vCPUs (AMD EPYC), summing to 25 s.", "Together these used 57 vCPU-minutes."]}}